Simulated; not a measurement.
{"formula": "Sr2InZrS5", "space_group": "Cmc2_1", "property": "Bader charges", "method": {"name": "r²SCAN, with Bader's analysis of the density", "program": "our DFT code", "known_error": "In our tests on over 100 crystals, our DFT code's and VASP's mean charges of an element differed by 0.01 e in the median, and by about 0.3 e at most, in perchlorates, where our DFT code's match a calculation with all the electrons."}, "notes": ["Sites are numbered by element in the order of the structure's list, and are given only where an element's atoms differ by 0.05 e or more.", "A Bader charge is not an oxidation state: in a salt it's usually smaller, and in an alloy it also counts how the atoms share the space.", "Our own script averages the atoms' charges, and gives any maximum of the density on a bond between two like atoms of a non-metal or metalloid to those atoms.", "The remaining notes are on the crystal's structure and ground state.", "A non-collinear magnetic order, of which none was calculated, may be lower.", "r²SCAN can choose the wrong magnetic order, or give one to a crystal that really has none."], "caution": "The crystal's structure or ground state is in some doubt; see the notes after the results.", "structure": {"cell": {"a": 3.928, "b": 17.223, "c": 12.577}, "sites": [["Sr", "4a", 0, 0.1191, 0], ["Sr", "4a", 0, 0.1411, 0.4079], ["In", "4a", 0, 0.4883, 0.2428], ["Zr", "4a", 0, 0.2147, 0.694], ["S", "4a", 0, 0.0615, 0.6474], ["S", "4a", 0, 0.2853, 0.0547], ["S", "4a", 0, 0.3071, 0.3315], ["S", "4a", 0, 0.3664, 0.6925], ["S", "4a", 0, 0.4935, 0.9319]], "relaxed_in": "r²SCAN", "starting_structure": "a calculated one from the Alexandria database"}, "values": {"mean_charges_e": {"Sr": 1.54, "In": 1.32, "Zr": 1.94, "S": -1.27}, "charges_of_unlike_sites_e": {"S1": -1.03, "S2": -1.36, "S3": -1.39, "S4": -1.34, "S5": -1.21}, "mean_basin_volumes_Å3": {"Sr": 18.7, "In": 17.3, "Zr": 14.5, "S": 28.7}}, "ground_state": {"method": "r²SCAN", "program": "our DFT code", "energy_above_hull_meV_per_atom": 94, "magnetic_order": "antiferromagnetic"}, "notes_on_the_results": {"notes": ["The remaining notes are on the crystal's structure and ground state.", "The crystal's relaxation moved far from the starting structure.", "In its magnetic order, a distortion shifts atoms by up to 0.05 Å, which is averaged out in the structure that is given.", "Calculated moments can open a gap as narrow as this crystal's in one that is really a metal, as r²SCAN's do in TaSe₂, though a real gap may also be wider."]}, "run_times": {"this_property": ["Our DFT code, r²SCAN single point with Bader charges (72 atoms, 80 k-points, spin-polarised): 19 min on 32 vCPUs (AMD EPYC)."]}}